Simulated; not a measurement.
{"material": "amorphous SiO₂/largely crystalline HfO₂ with an oxide layer of 50% Na and 50% Zr", "family": "dipole layers between amorphous silica and largely crystalline hafnia", "design": {"dopant": "Zr", "codopant": "Na", "share": 50}, "added_cations_1e14_per_cm2": {"Na": 3.63, "Zr": 3.63}, "method": "Learned potentials made this structure. NEP89 quenched the two films, and PET-MAD relaxed them, and then, with every mass set to 25 u, melted the middle of the stack at 5000 K, held it at 3200 K for 4.5 ps, cooled it to 1400 K in 9 ps and then to 100 K, and relaxed it. r²SCAN at 500 eV (PAW, Γ point, dipole correction) then relaxed it for up to 12 steps, towards 0.12 eV/Å. Atoms tagged 0 stayed where the potentials put them, and those tagged 2 moved as one body. The undoped stacks' and crystalline oxides' values were calculated beforehand in the DFT code, with the same PAW files. A threshold shift is the vacuum step of a blank, which is the same stack with a layer of HfO₂, less this stack's.", "check_against_measurements": "This method missed its check: for six elements, differences between mean shifts were 0.32 V off, where 0.25 was allowed and predicting no change gives 0.44. That supports a large change's direction, and not its size. The other quantities are unchecked. No measured shift was compared for Na. No measured shift was compared for Zr.", "limits": "There is no silicon channel, gate metal or fixed charge, and the layer was put at the interface by hand. The potentials have no explicit long-range electrostatics. PET-MAD's energies favour large dipoles more than r²SCAN's do, so it probably exaggerates differences between layers. The slab's free faces can set its gap. The melt's height is fixed by an assumed volume for each oxide, which the added thickness mostly repeats.", "note": "This is one small glass. Its step scatters from glass to glass by 0.6 to 1.2 V, depending on the layer, so only the mean of many is a prediction. A state's shares are as the DFT code divides it among the atoms, and another division would give other shares.", "zero_of_the_shifts": "The blank only adds HfO₂ to HfO₂, which should shift nothing, yet its vacuum step lies 0.26 ± 0.05 V from that of the stack with no layer, for an unknown cause. So the zero of these shifts is unsure by about that much, and those from the blank were mostly more negative than the measured ones.", "threshold_shift_of_all_cells_V": {"mean": -0.966, "standard_error": 0.083, "cells": 127, "mean_from_the_stack_with_no_layer": -0.701}, "r2SCAN": {"vacuum_step_hafnia_less_silica_eV": 0.843, "slab_gap_eV": 2.528, "highest_filled_state_shares": {"Si": 0.01, "O": 0.93, "Hf": 0.04, "Zr": 0.02, "Na": 0.0}, "lowest_empty_state_shares": {"Si": 0.04, "O": 0.36, "Hf": 0.0, "Zr": 0.6, "Na": 0.01}, "threshold_shift_V": -2.695, "largest_force_left_eV_per_angstrom": 0.078, "dopants": {"Na": {"effective_coordination_number": 3.87, "oxygen_bond_angstrom": 2.35, "share_of_its_oxygens_on_Si": 0.38, "share_of_its_oxygens_on_Hf": 0.62}, "Zr": {"effective_coordination_number": 4.25, "oxygen_bond_angstrom": 2.01, "share_of_its_oxygens_on_Si": 0.5, "share_of_its_oxygens_on_Hf": 0.38}}, "Si_O_Si_bridges": 44, "oxygens_on_one_Si": 8, "O_O_bonds": 0}, "structure_from_the_learned_potentials": {"cell_angstrom": [10.5, 10.5, 29.0], "elements": "Si Si Si O O O O O Si O O O O O O O O O Si O Si O O O Si O O O O O Si O Si O O Si Si O Si Si Si O O O Si O O O Si O O Si O Si Si O O O O O O O O Si O O O Si Si O Si Si Hf O O Hf Hf O Hf O O O O O O Hf O Hf O Hf Hf O O Hf Hf O O O O Hf O O Hf O O O O Hf Hf Hf O Hf O O O O O Hf O O O O O Hf O Hf Hf O Hf O O O Hf O Hf O O O O O Hf O O O O Zr Zr O O O Na O Na O O O Na Zr Na O Zr O", "tags": "101000110010010110110100101010110101100011110110011011010001100101011000122122212221121222221212122211121121112211112121112121221111222221211121111111111111111111", "positions_angstrom": [[4.644, 8.474, 11.524], [5.356, 6.507, 6.064], [5.567, 1.54, 9.374], [4.18, 5.397, 5.903], [1.628, 4.806, 5.832], [1.114, 8.47, 7.998], [4.777, 2.293, 10.549], [5.115, 3.794, 12.714], [8.049, 5.33, 6.276], [6.78, 2.412, 8.729], [9.547, 1.668, 13.462], [6.089, 2.103, 6.212], [2.906, 4.525, 8.128], [1.895, 0.058, 12.593], [0.042, 10.028, 6.2], [8.573, 6.167, 12.12], [4.465, 7.412, 12.717], [6.75, 5.894, 5.471], [3.165, 5.535, 9.357], [8.129, 9.21, 11.481], [1.043, 8.726, 6.406], [5.346, 7.881, 10.118], [2.514, 9.02, 5.847], [9.442, 9.755, 8.532], [0.548, 1.706, 9.71], [4.476, 9.098, 7.75], [3.263, 9.104, 10.917], [7.927, 3.803, 6.785], [9.789, 1.487, 10.753], [8.487, 1.21, 6.981], [9.147, 4.801, 11.473], [1.788, 0.721, 10.081], [0.017, 8.71, 9.156], [0.188, 4.612, 11.986], [3.513, 2.834, 6.191], [10.395, 1.383, 14.873], [8.846, 1.909, 12.057], [0.571, 7.324, 5.746], [4.574, 1.642, 6.564], [4.758, 7.742, 8.584], [2.58, 0.608, 14.012], [8.37, 3.479, 11.935], [6.286, 0.169, 9.892], [2.716, 9.758, 14.899], [0.358, 5.767, 6.185], [0.94, 3.246, 9.842], [0.621, 9.038, 10.667], [5.62, 6.753, 7.647], [9.351, 6.058, 8.711], [1.864, 5.604, 10.328], [9.03, 4.96, 9.847], [4.083, 9.208, 6.17], [4.348, 4.907, 10.328], [1.432, 4.21, 11.036], [9.804, 0.37, 7.404], [9.67, 7.394, 9.61], [4.896, 7.964, 5.445], [0.142, 5.61, 7.806], [4.504, 1.344, 8.168], [7.438, 1.129, 12.025], [2.67, 3.493, 11.769], [0.369, 1.413, 8.108], [4.37, 0.25, 5.746], [4.278, 3.584, 11.397], [9.456, 5.36, 5.45], [9.859, 2.426, 15.963], [3.315, 7.041, 8.751], [1.97, 10.016, 11.128], [6.894, 10.27, 11.361], [8.207, 6.273, 7.597], [3.06, 4.377, 6.504], [7.349, 2.369, 7.193], [6.128, 7.485, 17.922], [9.855, 5.218, 23.499], [6.359, 8.025, 23.554], [8.089, 10.397, 19.448], [1.109, 9.176, 23.123], [9.857, 10.468, 23.5], [8.106, 3.925, 23.128], [3.995, 1.354, 13.908], [1.107, 7.706, 21.732], [1.106, 5.182, 21.541], [2.856, 5.218, 23.494], [1.127, 1.098, 17.894], [8.102, 1.115, 17.897], [2.857, 1.342, 22.024], [2.753, 9.058, 19.636], [8.109, 9.175, 23.127], [6.354, 2.775, 23.555], [6.356, 1.339, 22.03], [1.107, 3.926, 23.122], [8.105, 2.454, 21.741], [6.138, 2.612, 15.927], [2.858, 6.592, 22.024], [8.081, 5.013, 19.377], [4.616, 10.431, 21.542], [6.311, 1.08, 19.868], [2.858, 8.028, 23.55], [4.612, 5.182, 21.543], [4.608, 3.926, 23.125], [2.835, 3.8, 19.661], [9.846, 6.326, 19.876], [1.082, 10.239, 19.323], [8.108, 7.705, 21.738], [9.679, 9.123, 19.166], [8.105, 3.689, 17.763], [8.106, 5.179, 21.544], [2.824, 7.57, 18.207], [9.954, 7.433, 18.061], [2.868, 2.436, 18.063], [4.61, 7.706, 21.736], [9.855, 1.34, 22.027], [2.878, 6.346, 19.903], [9.802, 3.809, 19.617], [1.137, 6.25, 18.001], [10.011, 7.418, 16.081], [8.106, 10.43, 21.545], [6.364, 2.447, 18.061], [6.356, 5.216, 23.501], [9.889, 1.099, 19.869], [4.493, 6.257, 17.885], [6.434, 3.821, 19.663], [1.106, 10.431, 21.54], [9.873, 2.4, 18.072], [9.86, 8.027, 23.55], [4.555, 10.24, 19.355], [4.611, 9.176, 23.125], [1.105, 2.455, 21.733], [1.087, 4.867, 19.472], [4.653, 3.552, 18.007], [4.614, 1.039, 17.842], [8.041, 6.594, 17.93], [6.358, 6.589, 22.028], [4.608, 2.456, 21.735], [9.856, 6.591, 22.026], [6.358, 10.466, 23.503], [2.858, 10.468, 23.493], [6.28, 6.364, 19.826], [2.855, 2.778, 23.548], [6.594, 9.106, 19.056], [4.615, 4.926, 19.46], [2.89, 1.064, 19.833], [9.858, 2.777, 23.552], [4.447, 8.812, 17.851], [1.436, 1.663, 14.468], [4.584, 3.137, 14.845], [4.3, 7.102, 14.874], [4.459, 5.22, 14.88], [3.1, 2.94, 16.09], [0.15, 8.167, 13.452], [4.82, 10.285, 15.959], [1.169, 8.825, 17.636], [1.767, 4.895, 16.083], [5.863, 7.738, 15.871], [5.627, 9.619, 12.126], [10.29, 10.338, 15.306], [6.043, 5.772, 12.146], [0.888, 8.676, 15.471], [8.089, 3.672, 15.506], [1.088, 3.594, 17.85], [9.563, 7.955, 11.985], [2.602, 7.298, 15.918]]}, "structure_after_r2SCAN": {"cell_angstrom": [10.5, 10.5, 29.0], "elements": "Si Si Si O O O O O Si O O O O O O O O O Si O Si O O O Si O O O O O Si O Si O O Si Si O Si Si Si O O O Si O O O Si O O Si O Si Si O O O O O O O O Si O O O Si Si O Si Si Hf O O Hf Hf O Hf O O O O O O Hf O Hf O Hf Hf O O Hf Hf O O O O Hf O O Hf O O O O Hf Hf Hf O Hf O O O O O Hf O O O O O Hf O Hf Hf O Hf O O O Hf O Hf O O O O O Hf O O O O Zr Zr O O O Na O Na O O O Na Zr Na O Zr O", "tags": "101000110010010110110100101010110101100011110110011011010001100101011000122122212221121222221212122211121121112211112121112121221111222221211121111111111111111111", "positions_angstrom": [[4.58, 8.511, 11.484], [5.356, 6.507, 6.064], [5.553, 1.551, 9.373], [4.18, 5.397, 5.903], [1.628, 4.806, 5.832], [1.114, 8.47, 7.998], [4.753, 2.309, 10.531], [5.109, 3.835, 12.66], [8.049, 5.33, 6.276], [6.78, 2.412, 8.729], [9.445, 1.723, 13.253], [6.089, 2.103, 6.212], [2.906, 4.525, 8.128], [1.819, 0.069, 12.578], [0.042, 10.028, 6.2], [8.521, 6.194, 12.104], [4.312, 7.486, 12.677], [6.75, 5.894, 5.471], [3.144, 5.545, 9.355], [8.085, 9.255, 11.399], [1.043, 8.726, 6.406], [5.325, 7.904, 10.108], [2.514, 9.02, 5.847], [9.442, 9.755, 8.532], [0.506, 1.749, 9.694], [4.476, 9.098, 7.75], [3.241, 9.186, 10.833], [7.927, 3.803, 6.785], [9.66, 1.541, 10.6], [8.487, 1.21, 6.981], [9.083, 4.833, 11.448], [1.737, 0.776, 10.092], [0.017, 8.71, 9.156], [0.126, 4.628, 11.955], [3.513, 2.834, 6.191], [10.209, 1.517, 14.702], [8.71, 1.964, 11.893], [0.571, 7.324, 5.746], [4.574, 1.642, 6.564], [4.758, 7.742, 8.584], [2.429, 0.764, 13.972], [8.245, 3.532, 11.824], [6.219, 0.137, 9.816], [2.551, 9.979, 14.931], [0.358, 5.767, 6.185], [0.914, 3.282, 9.83], [0.604, 9.062, 10.643], [5.62, 6.753, 7.647], [9.351, 6.058, 8.711], [1.827, 5.634, 10.303], [9.01, 4.966, 9.821], [4.083, 9.208, 6.17], [4.339, 4.924, 10.282], [1.396, 4.246, 11.029], [9.804, 0.37, 7.404], [9.672, 7.393, 9.602], [4.896, 7.964, 5.445], [0.142, 5.61, 7.806], [4.504, 1.344, 8.168], [7.308, 1.186, 11.877], [2.659, 3.563, 11.747], [0.369, 1.413, 8.108], [4.37, 0.25, 5.746], [4.271, 3.628, 11.353], [9.456, 5.36, 5.45], [9.592, 2.594, 15.708], [3.315, 7.041, 8.751], [1.931, 10.054, 11.114], [6.827, 10.274, 11.292], [8.207, 6.273, 7.597], [3.06, 4.377, 6.504], [7.349, 2.369, 7.193], [5.859, 7.763, 17.713], [9.529, 5.498, 23.212], [6.032, 8.305, 23.267], [7.789, 10.654, 19.185], [0.782, 9.456, 22.836], [9.531, 10.748, 23.213], [7.78, 4.205, 22.841], [3.826, 1.524, 13.816], [0.781, 7.986, 21.446], [0.779, 5.462, 21.254], [2.529, 5.498, 23.207], [0.824, 1.342, 17.602], [7.79, 1.362, 17.63], [2.531, 1.622, 21.737], [2.444, 9.323, 19.378], [7.783, 9.455, 22.84], [6.028, 3.055, 23.268], [6.03, 1.619, 21.742], [0.78, 4.206, 22.835], [7.778, 2.734, 21.454], [5.904, 2.686, 15.738], [2.531, 6.872, 21.737], [7.774, 5.272, 19.104], [4.289, 10.711, 21.255], [5.991, 1.355, 19.582], [2.532, 8.308, 23.263], [4.286, 5.462, 21.256], [4.281, 4.206, 22.838], [2.533, 4.065, 19.352], [9.528, 6.589, 19.59], [0.782, 10.506, 19.049], [7.781, 7.985, 21.451], [9.358, 9.396, 18.851], [7.798, 3.94, 17.498], [7.78, 5.459, 21.257], [2.534, 7.818, 17.964], [9.645, 7.682, 17.797], [2.55, 2.708, 17.784], [4.283, 7.986, 21.449], [9.528, 1.62, 21.74], [2.597, 6.601, 19.611], [9.476, 4.068, 19.364], [0.828, 6.5, 17.748], [9.742, 7.63, 15.815], [7.78, 10.71, 21.258], [6.06, 2.684, 17.863], [6.03, 5.496, 23.214], [9.579, 1.366, 19.578], [4.217, 6.524, 17.533], [6.12, 4.1, 19.409], [0.779, 10.711, 21.253], [9.552, 2.647, 17.832], [9.534, 8.307, 23.263], [4.224, 10.508, 19.084], [4.284, 9.456, 22.838], [0.778, 2.735, 21.446], [0.763, 5.119, 19.204], [4.372, 3.821, 17.701], [4.275, 1.3, 17.57], [7.742, 6.854, 17.663], [6.032, 6.869, 21.741], [4.281, 2.736, 21.448], [9.53, 6.871, 21.739], [6.031, 10.746, 23.216], [2.532, 10.748, 23.206], [5.948, 6.64, 19.536], [2.529, 3.058, 23.261], [6.286, 9.388, 18.812], [4.31, 5.194, 19.159], [2.555, 1.335, 19.541], [9.531, 3.057, 23.265], [4.152, 9.056, 17.609], [1.251, 1.818, 14.314], [4.381, 3.346, 14.74], [4.146, 7.256, 14.845], [4.65, 5.427, 14.689], [2.764, 3.32, 15.814], [0.222, 8.153, 13.275], [4.785, 10.541, 15.718], [0.884, 9.048, 17.395], [1.279, 5.148, 15.823], [5.704, 8.086, 15.66], [5.581, 9.638, 12.094], [10.07, 10.466, 15.077], [6.003, 5.837, 12.681], [0.71, 8.83, 15.285], [7.789, 3.765, 15.261], [0.748, 3.84, 17.592], [9.501, 7.981, 11.932], [2.329, 7.407, 15.68]]}, "run_times": ["melt and quench of 2 cells with the learned potential PET-MAD, 64 runs (162 atoms): 2,088 to 6,656 s each on 4 vCPUs (AMD EPYC, Intel Xeon).", "r²SCAN relaxation, 127 runs (162 atoms): 109 to 982 s each on 16 vCPUs (AMD EPYC, Intel Xeon).", "HSE06 single point, 4 runs (162 atoms): 477 to 1,001 s each on 16 vCPUs (AMD EPYC, Intel Xeon)."]}